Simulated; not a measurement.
{"formula": "Ba2Si", "space_group": "Pnma", "property": "Raman spectrum", "method": {"name": "harmonic modes at Γ, from force constants and Raman tensors by perturbation theory in r²SCAN, with Placzek's formula for a powder's areas at 532 nm and 300 K, off resonance", "program": "The DFT code, with our own scripts for the modes, their symmetries and their areas", "known_error": "In our tests on 40 insulators, half of 110 measured Raman lines were met within 1.4%, and nine in ten within 7%."}, "notes": ["Strongest means of largest area. Widths aren't calculated, and a narrow line may stand taller.", "Only a few kinds of bond are examined in naming a mode's motion, so it may also stretch others."], "caution": "Some of these results are doubtful; see the notes after them.", "structure": {"cell": {"a": 8.465, "b": 5.411, "c": 10.121}, "sites": [["Ba", "4c", 0.0189, 0.25, 0.1715], ["Ba", "4c", 0.1464, 0.25, 0.5835], ["Si", "4c", 0.2492, 0.25, 0.9003]], "relaxed_in": "r²SCAN", "starting_structure": "a calculated one from the Materials Project"}, "values": {"lines_allowed_by_symmetry": 18, "strongest_line_cm-1": null, "strongest_line_percent_of_area": null, "strongest_line_efficiency_1e-9_per_cm_per_sr": null, "total_efficiency_1e-9_per_cm_per_sr": null, "lines": [{"frequency_cm-1": 45, "symmetry": "Ag", "area_percent_of_strongest": null, "kinetic_energy_and_motion": "Ba 96%"}, {"frequency_cm-1": 49, "symmetry": "B1g", "area_percent_of_strongest": null, "kinetic_energy_and_motion": "Ba 97%"}, {"frequency_cm-1": 55, "symmetry": "Ag", "area_percent_of_strongest": null, "kinetic_energy_and_motion": "Ba 99%"}, {"frequency_cm-1": 56, "symmetry": "B3g", "area_percent_of_strongest": null, "kinetic_energy_and_motion": "Ba 96%"}, {"frequency_cm-1": 57, "symmetry": "B2g", "area_percent_of_strongest": null, "kinetic_energy_and_motion": "Ba 100%"}, {"frequency_cm-1": 70, "symmetry": "Ag", "area_percent_of_strongest": null, "kinetic_energy_and_motion": "Ba 94%"}, {"frequency_cm-1": 73, "symmetry": "B2g", "area_percent_of_strongest": null, "kinetic_energy_and_motion": "Ba 100%"}, {"frequency_cm-1": 73, "symmetry": "B3g", "area_percent_of_strongest": null, "kinetic_energy_and_motion": "Ba 92%"}, {"frequency_cm-1": 81, "symmetry": "B2g", "area_percent_of_strongest": null, "kinetic_energy_and_motion": "Ba 98%"}, {"frequency_cm-1": 85, "symmetry": "B1g", "area_percent_of_strongest": null, "kinetic_energy_and_motion": "Ba 89%"}, {"frequency_cm-1": 90, "symmetry": "Ag", "area_percent_of_strongest": null, "kinetic_energy_and_motion": "Ba 97%"}, {"frequency_cm-1": 95, "symmetry": "B2g", "area_percent_of_strongest": null, "kinetic_energy_and_motion": "Ba 99%"}, {"frequency_cm-1": 157, "symmetry": "B1g", "area_percent_of_strongest": null, "kinetic_energy_and_motion": "Si 86%; stretches Ba–Si"}, {"frequency_cm-1": 162, "symmetry": "Ag", "area_percent_of_strongest": null, "kinetic_energy_and_motion": "Si 96%; stretches Ba–Si"}, {"frequency_cm-1": 163, "symmetry": "B3g", "area_percent_of_strongest": null, "kinetic_energy_and_motion": "Si 88%; stretches Ba–Si"}, {"frequency_cm-1": 189, "symmetry": "Ag", "area_percent_of_strongest": null, "kinetic_energy_and_motion": "Si 91%; stretches Ba–Si"}, {"frequency_cm-1": 189, "symmetry": "B2g", "area_percent_of_strongest": null, "kinetic_energy_and_motion": "Si 98%; stretches Ba–Si"}, {"frequency_cm-1": 214, "symmetry": "B2g", "area_percent_of_strongest": null, "kinetic_energy_and_motion": "Si 98%; stretches Ba–Si"}], "optical_modes_by_where_symmetry_allows_them": {"Raman": "6Ag + 3B1g + 6B2g + 3B3g", "infrared": "5B1u + 2B2u + 5B3u", "neither Raman nor infrared": "3Au"}, "mean_electronic_permittivity": null}, "ground_state": {"method": "r²SCAN", "program": "dft", "energy_above_hull_meV_per_atom": 0, "magnetic_order": "none"}, "notes_on_the_results": {"notes": ["In r²SCAN the crystal has almost no gap, so any laser would be in resonance.", "In r²SCAN the least direct gap is only 0.16 eV, under our limit of 0.7 eV, below which a response of third order depends strongly on the gap, and may not be converged. So the lines' areas, the permittivity and any longitudinal frequency are unsettled, and nothing that rests on them counts as a value.", "Its lines under 50 cm⁻¹ aren't counted among the strongest, in the shares or in the efficiencies. They lie close to the laser's own line, and their areas go nearly as the inverse square of an unsure frequency. As calculated, and in percent of the strongest line above 50 cm⁻¹, those areas are 111 at 45 and 6 at 49 cm⁻¹.", "By the unsettled areas, the line of largest area above 50 cm⁻¹, at 162 cm⁻¹ and of symmetry Ag, has an efficiency of 473259 × 10⁻⁹ per cm and steradian, and 56% of the area of all the lines above 50 cm⁻¹. Together, they have 849940 × 10⁻⁹ per cm and steradian.", "In the vibration at 162 cm⁻¹, with the largest move of an atom taken as 0.1 Å, the first-order changes of length include −0.09 to +0.09 Å for Ba–Si (3.32 to 3.60 Å long, and changing most at 3.37).", "For the three strongest lines above 50 cm⁻¹ by the unsettled areas, the sites with at least 15% of the kinetic energy are: Si (96%) in the Ag line at 162 cm⁻¹; Ba2 (74%) and Ba1 (20%) in the Ag line at 70 cm⁻¹; Si (91%) in the Ag line at 189 cm⁻¹. An element's sites are numbered in the structure's order.", "With a least direct gap of only 0.16 eV in r²SCAN, the Raman strengths are rough, and in our test a gap of 1.2 eV gave ZnO the wrong strongest line. They grow fast as a gap narrows, so any error in the gap shows in them, and a laser of 2.33 eV that is near the real gap, or above it, gives other strengths, by resonance.", "A separate calculation of its harmonic spectrum, by frozen waves, found no imaginary mode at its own wavevectors.", "The remaining notes are on the crystal's structure and ground state.", "In r²SCAN, a gap as narrow as this crystal's is often half the real one, or less."]}, "run_times": {"this_property": ["r²SCAN DFPT Γ-point phonons with their ground state, 2 runs (12 atoms): 42 s (90 k-points) and 2.0 min (320 k-points) on 16 vCPUs.", "r²SCAN DFPT Raman tensors and χ⁽²⁾ with their ground state (12 atoms, 45 k-points, 330-point k-mesh for the density and further k-points of its own for the field's response): 8.8 min on 16 vCPUs (AMD EPYC).", "Together these used 3.1 vCPU-hours."]}}